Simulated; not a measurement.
{"formula": "TiFe4Al8", "space_group": "I4/mmm", "property": "optical response and colour of a metal", "method": {"name": "r²SCAN", "program": "dft", "known_error": "In our tests on 21 metals, its reflectance near 633 nm missed the measured one by 4 percentage points in the median, but by 19 to 28 in copper, TiN and AuAl₂, and in an earlier test by 38 in VN."}, "notes": ["The spectrum is that of independent particles, without local fields or spin–orbit coupling. The free electrons' damping isn't calculated, but taken as 0.1 eV. The transitions between bands are smeared by 0.1 eV, and their lifetimes, which would smooth peaks and dips, are left out.", "A reflectance is a flat surface's at normal incidence, and the colour is that of its mirror reflection in daylight. They and ε are means over polarisations. The film is free-standing and has that mean ε, and the sunlight is AM1.5G. The sphere is far smaller than the wavelength, and a value for a range is a mean over photon energy. The dip is the lowest clear local minimum from 390 to 750 nm, and its place is only rough.", "These are the figures of the magnetic order that is given, and can change much with that order. The plasma energy and colour can be far off if the moments are false.", "The lowest plasmon is taken as the first energy at which ε₁ rises through zero with an ε₂ under 2, or under 5 if that zero is sharp. The strongest peak of energy loss can lie far higher. Over 8 eV ε₁ often grazes zero, so the plasmon can be many eV wide, and another zero could have counted. Its energy hasn't been tested against measurement.", "The remaining notes are on the crystal's structure and ground state.", "r²SCAN can give a metal moments that are too large, or that the real one lacks, and can choose the wrong order."], "structure": {"cell": {"a": 8.538, "c": 4.941}, "sites": [["Ti", "2a", 0, 0, 0], ["Fe", "8f", 0.25, 0.25, 0.25], ["Al", "8i", 0.3337, 0, 0], ["Al", "8j", 0.2845, 0.5, 0]], "relaxed_in": "r²SCAN", "starting_structure": "a guess, made by putting other elements into another crystal's structure, and relaxing or resizing it with learned potentials"}, "values": {"unscreened_plasma_energy_of_free_electrons_eV": 3.57, "least_unscreened_plasma_energy_over_polarisations_eV": 2.74, "polarisation_of_plasmon_and_onset": "across c", "lowest_plasmon_eV": 18.36, "interband_onset_eV": null, "reflectance_percent": {"450 nm": 44, "550 nm": 46, "633 nm": 49, "650 nm": 50}, "permittivity_at_633_nm": {"ε1": 1.6, "ε2": 15}, "dip_in_reflectance": {"wavelength_nm": 440, "reflectance_percent": 43}, "interband_ε2": {"0.5 eV": 72, "0.75 eV": 43, "1 eV": 30, "1.25 eV": 27, "1.5 eV": 22, "2 eV": 15, "3 eV": 14, "5 eV": 15}, "colour_CIELAB": {"L*": 74, "a*": 0, "b*": 2, "C*": 2}, "sunlight_absorbed_by_an_opaque_piece_percent": 45, "daylight_through_a_10_nm_film_percent": 29, "width_of_hyperbolic_range_eV": 0.0, "absorption_of_a_small_sphere_in_water_um2_per_um3": {"400 to 700 nm": 15, "700 to 1350 nm": 5.8}, "mean_interband_ε2_from_800_to_2500_nm": 36}, "ground_state": {"method": "r²SCAN", "program": "dft", "energy_above_hull_meV_per_atom": 0, "magnetic_order": "ferrimagnetic"}, "notes_on_the_results": {"notes": ["The free electrons' plasma energy is 3.57 eV (3.9 across c and 2.7 along c). The plasmon is given for light polarised across c, where the crystal conducts best. That polarisation's ε₁ first rises through zero at 2.05 eV, but with an ε₂ of 14 that is too damped to count as a plasmon. The lowest zero that is sharp, or has little loss, is the plasmon at 18.36 eV.", "For light polarised across c, the ε₂ of the transitions between bands is already over 1 at 0.3 eV, the lowest energy that is looked at, so no onset is given. A clear window, in which it stays under 1 just above the plasmon, is looked for only where the plasmon lies under 5 eV.", "At 633 nm, by axis, ε is −1.6 + 15i across c and 8.0 + 16i along c. Depending on the polarisation, it reflects 51% across c and 45% along c, a contrast of 6 points.", "The absorption of a small sphere of it in water has no strong, clear peak between 0.5 and 5 eV, but rises to 36 μm² per μm³ by 5 eV. The sphere's plasmon needs ε₁ near −3.5 and a small ε₂.", "From 0.95 eV to 2.04 eV, ε₁ is negative for one polarisation and positive for another, and that is the widest of several such stretches. But to count as hyperbolic it has to be larger in size than ε₂ in both, and no such range is 0.05 eV wide. Within that stretch it comes nearest at 1.64 eV, where ε is −6.5 + 21i across c and 7.0 + 16i along c."]}, "run_times": {"this_property": ["r²SCAN single point with independent-particle optics (13 atoms, 500 k-points, 82 empty bands, k·p interpolation between the k-points, spin-polarised): 13 min on 16 vCPUs (AMD EPYC)."]}}